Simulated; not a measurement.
{"series": "Ions by the loss of Et from BEtₙ, in the gas", "what_changes": "the number of Et ligands, n", "about": "These values are gathered from the members' own records, and the series may have further members that aren't given here. A pair of members is compared in the methods that have both. The methods disagree on it if two put it in opposite orders, each by more than any stated margin, and it's otherwise too close to tell if one is within that margin. Signs are counted likewise. A percentage is null where the mean size is within the margin. Agreement between methods doesn't show that they're right.", "quantities": [{"quantity": "the threshold at 0 K of dissociative attachment, with the electron on what is lost, in eV", "methods_and_checks": ["A threshold is the least energy that an electron has to bring for the parts at rest, with no barrier or resonance calculated, and a negative one means that the step gives out energy. Single points in PySCF, in a triple-zeta basis with diffuse functions (quadruple zeta for CCSD(T)), on ωB97X-D3(BJ) structures, with a shared spin–orbit shift and, unless the value is vertical, zero-point energy. A member may never have been made. Each ion has the lowest form that any start reached. Other isomers weren't searched for, and may lie lower. Thresholds of attachment aren't checked against measurements."], "members": [{"member": "e⁻ + BEt → B + C2H5⁻", "ωB97M-V": 4.08, "PBE0-D3(BJ)": 4.07, "r²SCAN-D4": 3.93, "B2GP-PLYP-D3(BJ)": 3.98, "CCSD(T)": 3.92}, {"member": "e⁻ + BEt2 → BEt + C2H5⁻", "ωB97M-V": 3.25, "PBE0-D3(BJ)": 3.7, "r²SCAN-D4": 3.72, "B2GP-PLYP-D3(BJ)": 3.45, "CCSD(T)": 3.19}, {"member": "e⁻ + BEt3 → BEt2 + C2H5⁻", "ωB97M-V": 4.56, "PBE0-D3(BJ)": 4.48, "r²SCAN-D4": 4.33, "B2GP-PLYP-D3(BJ)": 4.49, "CCSD(T)": 4.48}], "agreement": {"margin": 0.05, "all methods": {"on_each_member's_sign": {"agree": 3, "disagree": 0}, "on_each_pair's_order": {"agree": 3, "disagree": 0}}, "PBE0-D3(BJ) against ωB97M-V": {"on_each_member's_sign": {"agree": 3, "disagree": 0}, "on_each_pair's_order": {"agree": 3, "disagree": 0}, "mean_difference": 0.12, "mean_absolute_difference_as_percent_of_the_mean_size": 4.5, "mean_absolute_difference_in_changes_between_members_as_percent_of_their_mean_size": 40.5}, "r²SCAN-D4 against ωB97M-V": {"on_each_member's_sign": {"agree": 3, "disagree": 0}, "on_each_pair's_order": {"agree": 3, "disagree": 0}, "mean_difference": 0.03, "mean_absolute_difference_as_percent_of_the_mean_size": 7.1, "mean_absolute_difference_in_changes_between_members_as_percent_of_their_mean_size": 53.4}, "B2GP-PLYP-D3(BJ) against ωB97M-V": {"on_each_member's_sign": {"agree": 3, "disagree": 0}, "on_each_pair's_order": {"agree": 3, "disagree": 0}, "mean_difference": 0.01, "mean_absolute_difference_as_percent_of_the_mean_size": 3.1, "mean_absolute_difference_in_changes_between_members_as_percent_of_their_mean_size": 22.9}, "CCSD(T) against ωB97M-V": {"on_each_member's_sign": {"agree": 3, "disagree": 0}, "on_each_pair's_order": {"agree": 3, "disagree": 0}, "mean_difference": -0.1, "mean_absolute_difference_as_percent_of_the_mean_size": 2.5, "mean_absolute_difference_in_changes_between_members_as_percent_of_their_mean_size": 7.6}}}, {"quantity": "the threshold at 0 K of dissociative ionisation, in eV", "methods_and_checks": ["A threshold is the least energy that an electron has to bring for the parts at rest, with no barrier or resonance calculated, and a negative one means that the step gives out energy. Single points in PySCF, in a triple-zeta basis with diffuse functions (quadruple zeta for CCSD(T)), on ωB97X-D3(BJ) structures, with a shared spin–orbit shift and, unless the value is vertical, zero-point energy. A member may never have been made. Each ion has the lowest form that any start reached. Other isomers weren't searched for, and may lie lower. The check that follows covers only the members that are marked as within it. On 16 measured thresholds of dissociative ionisation (of halomethanes, three hydrides and three carbonyls), ωB97M-V is off by a mean of 0.25 eV (2.1%), which passes the limit of 3% that was set beforehand, as do its trends."], "members": [{"member": "e⁻ + BEt → B⁺ + C2H5 + 2 e⁻", "ωB97M-V": 12.08, "PBE0-D3(BJ)": 12.33, "r²SCAN-D4": 12.25, "B2GP-PLYP-D3(BJ)": 12.1, "CCSD(T)": 11.93}, {"member": "e⁻ + BEt2 → BEt⁺ (rearranged) + C2H5 + 2 e⁻", "note": "BEt⁺ has 1 new B–C contact at a bonding distance (1.81 Å). So this value isn't comparable with an intact ion's."}, {"member": "e⁻ + BEt3 → BEt2⁺ + C2H5 + 2 e⁻", "ωB97M-V": 10.06, "PBE0-D3(BJ)": 10.01, "r²SCAN-D4": 9.85, "B2GP-PLYP-D3(BJ)": 9.99, "CCSD(T)": 10.19}]}, {"quantity": "the threshold at 0 K of dissociative attachment, with the electron on what remains, in eV", "methods_and_checks": ["A threshold is the least energy that an electron has to bring for the parts at rest, with no barrier or resonance calculated, and a negative one means that the step gives out energy. Single points in PySCF, in a triple-zeta basis with diffuse functions (quadruple zeta for CCSD(T)), on ωB97X-D3(BJ) structures, with a shared spin–orbit shift and, unless the value is vertical, zero-point energy. A member may never have been made. Each ion has the lowest form that any start reached. Other isomers weren't searched for, and may lie lower. Thresholds of attachment aren't checked against measurements."], "members": [{"member": "e⁻ + BEt → B⁻ + C2H5", "ωB97M-V": 3.51, "PBE0-D3(BJ)": 3.22, "r²SCAN-D4": 2.91, "B2GP-PLYP-D3(BJ)": 3.41, "CCSD(T)": 3.44}, {"member": "e⁻ + BEt3 → BEt2⁻ + C2H5", "ωB97M-V": 4.04, "PBE0-D3(BJ)": 3.98, "r²SCAN-D4": 3.81, "B2GP-PLYP-D3(BJ)": 3.97, "CCSD(T)": 3.89}], "agreement": {"margin": 0.05, "all methods": {"on_each_member's_sign": {"agree": 2, "disagree": 0}, "on_each_pair's_order": {"agree": 1, "disagree": 0}}, "PBE0-D3(BJ) against ωB97M-V": {"on_each_member's_sign": {"agree": 2, "disagree": 0}, "on_each_pair's_order": {"agree": 1, "disagree": 0}, "mean_difference": -0.175, "mean_absolute_difference_as_percent_of_the_mean_size": 4.6, "mean_absolute_difference_in_changes_between_members_as_percent_of_their_mean_size": 43.4}, "r²SCAN-D4 against ωB97M-V": {"on_each_member's_sign": {"agree": 2, "disagree": 0}, "on_each_pair's_order": {"agree": 1, "disagree": 0}, "mean_difference": -0.415, "mean_absolute_difference_as_percent_of_the_mean_size": 11.0, "mean_absolute_difference_in_changes_between_members_as_percent_of_their_mean_size": 69.8}, "B2GP-PLYP-D3(BJ) against ωB97M-V": {"on_each_member's_sign": {"agree": 2, "disagree": 0}, "on_each_pair's_order": {"agree": 1, "disagree": 0}, "mean_difference": -0.085, "mean_absolute_difference_as_percent_of_the_mean_size": 2.3, "mean_absolute_difference_in_changes_between_members_as_percent_of_their_mean_size": 5.7}, "CCSD(T) against ωB97M-V": {"on_each_member's_sign": {"agree": 2, "disagree": 0}, "on_each_pair's_order": {"agree": 1, "disagree": 0}, "mean_difference": -0.11, "mean_absolute_difference_as_percent_of_the_mean_size": 2.9, "mean_absolute_difference_in_changes_between_members_as_percent_of_their_mean_size": 15.1}}}]}